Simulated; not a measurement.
{"formula": "GdZnIn", "space_group": "P6_3/mmc", "property": "surface energy and work function", "of": {"face": "(0 0 0 1)", "termination": "half a plane of Gd, with ZnIn at 1.81 Å beneath it as cut"}, "method": {"name": "r²SCAN on a slab", "program": "dft", "known_error": "In our r²SCAN tests on four faces of Fe and Ni, work functions were 0.25 to 1.0 eV too low, and Fe's mean surface energy matched measurement; other magnets' are untested."}, "notes": ["The slab was started in the crystal's magnetic order, and no other was tried at the face.", "The surface stress is rough: in our test on one face of a metal, it went from 0.8 to 1.9 N/m with the mesh and the thickness.", "The moments are sizes, for each element's outermost atoms, however deep those lie. Each is within a sphere whose radius is about 0.4 of its atom's shortest bond, so a change in that bond at the face changes the value by that alone.", "The cut leaves half of one plane on each side, and a face that ends in a whole plane can have very different values.", "The cut breaks 15.8 Gd–In (3.25 Å), 15.8 Gd–Zn (3.25 Å) and 5.3 Gd–Gd (3.63 Å) bonds per nm², for the two new faces together.", "The slab is bare and stoichiometric. A learned potential (PET-OMat, with Tb for Gd) chose its cut and starting positions, from which r²SCAN relaxed it, with its middle held. A reconstruction may have been missed, and no other thickness was tried.", "The remaining notes are on the crystal's structure and ground state.", "A real form can lie above another if it is made at high pressure or temperature. DFT can also misrank two forms, as r²SCAN puts rutile above anatase, and hcp Co above bcc.", "r²SCAN can choose the wrong magnetic order in a metal."], "caution": "Some of these results are doubtful; see the notes after them.", "values": {"surface_energy_J_per_m2": 1.16, "work_function_eV": 2.5, "tensile_surface_stress_averaged_over_directions_N_per_m": 0.0, "outer_atoms_move_out_from_slab_middle_A": {"Gd": -0.31}, "moment_within_spheres_of_topmost_atoms_μB": {"Gd": 7.37}, "their_moment_within_spheres_in_the_crystal_μB": {"Gd": 7.28}}, "structure": {"cell": {"a": 4.678, "c": 7.257}, "sites": [["Gd", "2a", 0, 0, 0], ["Zn", "2c", "1/3", "2/3", 0.25], ["In", "2d", "1/3", "2/3", 0.75]], "relaxed_in": "r²SCAN", "starting_structure": "a calculated one from the Materials Project", "slab": {"atoms": 24, "thickness_A": 14.5, "surface_cell": {"a": 4.68, "b": 8.1, "gamma": 90.0}}}, "ground_state": {"method": "r²SCAN", "program": "dft", "energy_above_hull_meV_per_atom": 30, "magnetic_order": "ferromagnetic"}, "notes_on_the_results": {"notes": ["Relaxed in a learned potential, the crystal itself gains a little by distorting, which may have lowered this surface energy by up to 0.11 J/m².", "Another cut of this face gives 1.07 J/m², as the mean of its two sides.", "The remaining notes are on the crystal's structure and ground state.", "The crystal lies 30 meV per atom above another structure of this formula, one from OQMD in space group P6_3mc."]}, "run_times": {"this_property": ["The learned potential PET-OMat, first guess at the structure, which DFT may not use (6 atoms): 9 s on 4 vCPUs (AMD EPYC).", "The learned potential PET-OMat, screening and relaxations of candidate slabs, 3 runs (at most 96 atoms): from 30 s (1 face) to 3.5 min (13 faces) on 16 vCPUs (AMD EPYC), summing to 4.7 min.", "r²SCAN relaxation in a fixed cell, 5 runs (spin-polarised, cell with vacuum): from 27 s (12 atoms, 64 k-points, 5 steps) to 95 s (36 atoms, 20 k-points, 4 steps) on 16 vCPUs (AMD EPYC), summing to 5.1 min.", "r²SCAN single point, 7 runs (spin-polarised): from 32 s (12 atoms, 144 k-points, cell with vacuum) to 2.5 min (36 atoms, 48 k-points, cell with vacuum) on 16 vCPUs (AMD EPYC), summing to 7.6 min.", "r²SCAN single point, 3 runs (6 atoms, spin-polarised): from 17 s (1,296 k-points) to 66 s (1,536 k-points) on 4 vCPUs (AMD EPYC), summing to 2.3 min.", "Together these used 4.8 vCPU-hours.", "These runs were for 5 cuts of its faces together."]}}